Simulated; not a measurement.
{"formula": "(NH4)2SnP4O13", "space_group": "P-1", "property": "Bader charges", "method": {"name": "r²SCAN+rVV10, with Bader's analysis of the density", "program": "our DFT code", "known_error": "In our tests on over 100 crystals, our DFT code's and VASP's mean charges of an element differed by 0.01 e in the median, and by about 0.3 e at most, in perchlorates, where our DFT code's match a calculation with all the electrons."}, "notes": ["Sites are numbered by element in the order of the structure's list, and are given only where an element's atoms differ by 0.05 e or more.", "A Bader charge is not an oxidation state: in a salt it's usually smaller, and in an alloy it also counts how the atoms share the space.", "Our own script averages the atoms' charges, and gives any maximum of the density on a bond between two like atoms of a non-metal or metalloid to those atoms.", "The values leave out spin–orbit coupling.", "The remaining notes are on the crystal's structure and ground state.", "The gap in r²SCAN+rVV10 is typically 20 to 30% too narrow, by our tests."], "values": {"mean_charges_e": {"N": -1.17, "H": 0.51, "Sn": 2.73, "P": 3.87, "O": -1.53}, "charges_of_unlike_sites_e": {"O1": -1.51, "O2": -1.61, "O3": -1.5, "O4": -1.51, "O5": -1.5, "O6": -1.52, "O7": -1.53, "O8": -1.51, "O9": -1.49, "O10": -1.53, "O11": -1.52, "O12": -1.61, "O13": -1.6}, "mean_basin_volumes_Å3": {"N": 15.4, "H": 2.6, "Sn": 9.4, "P": 2.9, "O": 16.3}}, "structure": {"cell": {"a": 5.07, "b": 7.996, "c": 14.896, "alpha": 83.94, "beta": 84.12, "gamma": 80.18}, "sites": [["N", "2i", 0.1869, 0.2314, -0.0041], ["N", "2i", 0.2388, 0.1613, 0.4687], ["H", "2i", 0.0055, 0.7176, 0.9802], ["H", "2i", 0.2062, 0.2401, 0.4111], ["H", "2i", 0.0683, 0.1804, 0.5131], ["H", "2i", 0.1983, 0.2199, 0.928], ["H", "2i", 0.2438, 0.1123, 0.0293], ["H", "2i", 0.3272, 0.3033, 0.0081], ["H", "2i", 0.2679, 0.0365, 0.4528], ["H", "2i", 0.4046, 0.1831, 0.4974], ["Sn", "2i", 0.0422, 0.4407, 0.7417], ["P", "2i", 0.1805, 0.8279, 0.7118], ["P", "2i", 0.1839, 0.9146, 0.1893], ["P", "2i", 0.3905, 0.7219, 0.3583], ["P", "2i", 0.4721, 0.5955, 0.8473], ["O", "2i", 0.0278, 0.2019, 0.8041], ["O", "2i", 0.0266, 0.1002, 0.207], ["O", "2i", 0.0585, 0.6816, 0.6826], ["O", "2i", 0.2471, 0.5765, 0.3394], ["O", "2i", 0.2224, 0.4597, 0.1575], ["O", "2i", 0.2409, 0.9584, 0.6398], ["O", "2i", 0.2866, 0.8048, 0.4428], ["O", "2i", 0.3416, 0.4498, 0.8205], ["O", "2i", 0.308, 0.343, 0.6424], ["O", "2i", 0.3587, 0.6635, 0.9342], ["O", "2i", 0.3502, 0.9298, 0.103], ["O", "2i", 0.3582, 0.8646, 0.2731], ["O", "2i", 0.4362, 0.7453, 0.7636]], "relaxed_in": "r²SCAN+rVV10", "starting_structure": "a calculated one from the Materials Project"}, "ground_state": {"method": "r²SCAN+rVV10", "program": "our DFT code", "energy_above_hull_meV_per_atom": 0, "magnetic_order": "none"}, "notes_on_the_results": {"notes": ["The basins leave out 3% of the cell, where the density is under 0.001 electrons per bohr³."]}, "run_times": {"this_property": ["Our DFT code, r²SCAN+rVV10 single point with Bader charges (56 atoms, 80 k-points): 64 s on 16 vCPUs (AMD EPYC)."]}}